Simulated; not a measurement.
{"material": "amorphous Si₆₁Ge₂₆Ba₁₃ oxide", "family": "silicate glasses and oxynitrides", "design": {"base": "Si", "second": "Ba", "second_percent": 13, "third": "Ge", "third_percent": 26, "fourth": null, "fourth_percent": 0, "nitrogen": 0}, "nominal_atomic_percent": {"Ba": 4.53, "Ge": 9.06, "O": 65.16, "Si": 21.25}, "method": "One cell of this glass, which learned potentials quenched from the melt and DFT then relaxed. One cell's values scatter about the glass's. Springs kept the hot anions from pairing. So fast a quench leaves more disorder than a real glass has, and the composition may really crystallise or unmix. VASP then calculated the cells in r²SCAN+rVV10 at one k-point, without spin. A cell counts as relaxed if no force is over 0.15 eV/Å. A learned potential proposes how the ions follow a strain or a field, and directions in which it slides are pinned. That can leave one cell's modulus a fifth too high. The moduli are Voigt's averages, an upper bound. Neighbours are counted within 1.32 times the cation's usual distance to its three nearest anions, and their means are over the cations. The mean bond length averages each kind of bond's median. The formation energy is from the elements' crystals and molecules, whose runs had their own cutoff and k-meshes, with no correction. The electrons' responses are plain r²SCAN's. The spectrum is of independent electrons on a finer mesh, with the empty bands raised by HSE06's shift. Tauc's line is fitted where α is 30,000 to 200,000 per cm, and no gap is given where it ends well below the cells' lowest transitions. The index is at 633 nm, from ε∞ in a finite field, with that spectrum's dispersion.", "check_against_measurements": {"summary": "Against measurements on dense films and bulk glasses of oxides and oxynitrides, this method's mean error, and its root-mean-square error in a change, were: density 1% low and 5% (45 cases); Young's modulus 18% low and 21% (29 cases); index 1% high and 3% (34 cases); dielectric constant κ 3% low and 37% (76 cases); Tauc gap 13% low and 23% (31 cases, and 1 with no value). Over amorphous materials of all sorts, they were 1% high and 2% for 50 bond lengths, and 1% high and 13% for 53 coordination numbers. No formation energy or thermal conductivity was compared.", "properties": {"density": {"bar": "met", "least_change_taken_as_resolved": "12%"}, "Young's modulus": {"bar": "missed, with an error in a change of 21% (23% among films), against a bar of 11% and 64% for predicting no change", "least_change_taken_as_resolved": "26%"}, "refractive index": {"bar": "missed, with an error in a change of 4.1% among films, against a bar of 3.5% and 19% for predicting no change", "least_change_taken_as_resolved": "7%"}, "dielectric constant κ": {"bar": "missed, with an error in a change of 37% (45% among films), against a bar of 15% and 90% for predicting no change", "least_change_taken_as_resolved": "45%"}, "Tauc gap": {"bar": "missed, with an error in a change of 23%, against a bar of 9% and 39% for predicting no change", "least_change_taken_as_resolved": "26%"}, "mean bond length": {"bar": "missed, with an error in a change of 2.7% among films, against a bar of 2% and 22% for predicting no change", "least_change_taken_as_resolved": "4%"}, "mean coordination number": {"bar": "missed, with an error in a change of 13% (15% among films), against a bar of 10% and 69% for predicting no change", "least_change_taken_as_resolved": "17%"}}}, "atoms_in_the_cell": {"Ba": 5, "Ge": 9, "O": 65, "Si": 21}, "density_g_per_cm3": 3.406, "youngs_modulus_gpa": 54.735, "mean_coordination": 4.543, "mean_bond_length_angstrom": 1.956, "formation_energy_ev_per_atom": -2.705, "static_dielectric_constant": 6.949, "refractive_index": 1.607, "tauc_gap_ev": 5.806, "bulk_modulus_gpa": 34.493, "shear_modulus_gpa": 22.15, "electronic_dielectric_constant": 2.541, "hse06_gap_between_levels_at_gamma_ev": 4.75, "failures": [], "structure_from_the_learned_potential": {"cubic_cell_side_angstrom": 11.384, "positions_angstrom": {"Ba": [[9.109, 6.637, 9.839], [7.109, 9.651, 7.252], [1.775, 1.17, 1.142], [11.317, 10.042, 7.019], [7.505, 5.536, 2.436]], "Ge": [[7.915, 4.971, 6.603], [8.917, 2.197, 7.21], [0.779, 5.457, 4.333], [4.098, 6.589, 0.638], [3.732, 6.639, 3.686], [3.002, 9.545, 3.987], [5.27, 11.155, 2.539], [3.342, 0.679, 8.425], [1.933, 9.205, 9.443]], "O": [[0.43, 7.848, 1.632], [4.553, 3.545, 4.429], [9.165, 10.198, 5.463], [8.89, 10.295, 0.384], [4.59, 6.274, 8.718], [5.371, 8.053, 6.831], [11.094, 2.053, 3.482], [9.404, 6.813, 1.214], [4.904, 5.082, 1.102], [0.241, 6.712, 5.428], [1.993, 9.826, 2.566], [5.477, 10.014, 10.631], [2.472, 5.396, 3.943], [7.032, 8.584, 0.896], [8.578, 3.819, 7.755], [9.902, 7.758, 7.221], [9.591, 0.975, 1.788], [8.818, 3.425, 2.708], [6.921, 4.252, 5.359], [0.433, 3.942, 5.164], [0.824, 1.353, 5.718], [2.509, 10.475, 8.263], [7.39, 1.336, 7.247], [7.293, 8.436, 9.594], [10.999, 9.482, 3.634], [5.359, 6.246, 3.759], [9.758, 2.218, 5.716], [3.294, 1.046, 6.612], [8.363, 2.035, 10.6], [6.812, 11.036, 1.826], [11.058, 3.05, 1.211], [2.329, 7.63, 8.707], [3.471, 0.482, 10.31], [11.217, 5.572, 2.855], [4.68, 10.002, 3.709], [3.431, 7.329, 2.037], [2.18, 10.61, 5.118], [6.99, 6.089, 7.561], [0.251, 9.36, 9.463], [3.952, 3.426, 10.623], [8.496, 9.44, 2.914], [2.9, 9.401, 10.93], [6.148, 2.838, 0.486], [10.504, 3.454, 10.072], [6.377, 2.881, 9.246], [11.383, 10.483, 1.202], [9.909, 1.428, 8.435], [5.287, 2.953, 6.899], [4.083, 11.128, 1.24], [2.461, 2.21, 8.746], [0.016, 5.539, 0.21], [5.246, 7.411, 11.045], [1.515, 3.405, 10.932], [5.144, 0.684, 8.307], [3.852, 2.826, 1.898], [2.814, 1.57, 3.97], [4.718, 5.439, 6.309], [9.314, 7.707, 4.586], [9.336, 5.501, 5.801], [5.359, 1.29, 3.378], [2.875, 6.221, 10.863], [10.662, 0.805, 10.803], [7.748, 4.675, 10.822], [2.413, 4.836, 8.834], [2.959, 7.956, 4.62]], "Si": [[9.975, 2.472, 2.341], [0.474, 9.322, 2.271], [10.907, 6.478, 1.527], [6.028, 1.991, 7.958], [2.333, 0.83, 5.388], [3.067, 6.295, 9.24], [4.71, 3.542, 0.653], [9.453, 9.288, 4.204], [6.297, 8.597, 10.804], [7.83, 9.817, 1.527], [7.198, 3.216, 10.627], [10.051, 6.969, 5.855], [9.84, 1.962, 9.979], [4.161, 2.359, 3.454], [2.611, 3.482, 9.705], [4.036, 10.568, 11.071], [0.043, 3.956, 11.319], [5.379, 6.567, 7.32], [11.215, 2.457, 5.033], [10.085, 11.317, 0.676], [5.332, 4.074, 5.735]]}}, "structure_relaxed_by_dft": {"cubic_cell_side_angstrom": 11.314, "positions_angstrom": {"Ba": [[9.156, 6.695, 9.748], [7.03, 9.694, 7.208], [1.715, 1.171, 1.282], [11.195, 10.06, 7.021], [7.497, 5.455, 2.367]], "Ge": [[7.849, 4.971, 6.574], [8.842, 2.202, 7.125], [0.785, 5.408, 4.269], [4.101, 6.583, 0.614], [3.777, 6.565, 3.657], [3.038, 9.45, 3.987], [5.287, 11.095, 2.53], [3.286, 0.675, 8.407], [1.83, 9.157, 9.448]], "O": [[0.52, 7.733, 1.687], [4.466, 3.516, 4.439], [9.107, 10.196, 5.42], [8.853, 10.177, 0.296], [4.465, 6.234, 8.651], [5.294, 8.071, 6.834], [11.053, 2.025, 3.42], [9.363, 6.862, 1.198], [4.874, 5.059, 1.091], [0.264, 6.663, 5.375], [2.033, 9.766, 2.566], [5.407, 9.959, 10.556], [2.455, 5.353, 3.775], [6.951, 8.536, 0.887], [8.564, 3.824, 7.712], [9.864, 7.723, 7.176], [9.591, 0.864, 1.749], [8.666, 3.26, 2.735], [6.857, 4.184, 5.367], [0.485, 3.893, 5.124], [0.814, 1.307, 5.677], [2.403, 10.42, 8.254], [7.296, 1.368, 7.158], [7.285, 8.441, 9.507], [10.964, 9.462, 3.606], [5.4, 6.136, 3.744], [9.689, 2.213, 5.633], [3.288, 1.019, 6.588], [8.368, 2.011, 10.539], [6.804, 11.009, 1.749], [10.87, 3.023, 1.163], [2.18, 7.584, 8.676], [3.392, 0.493, 10.284], [11.077, 5.475, 2.832], [4.716, 9.939, 3.718], [3.55, 7.371, 2.042], [2.184, 10.494, 5.119], [6.902, 6.078, 7.529], [0.139, 9.311, 9.5], [3.944, 3.42, 10.523], [8.467, 9.426, 2.869], [2.844, 9.328, 10.91], [6.143, 2.829, 0.484], [10.518, 3.398, 9.917], [6.396, 2.9, 9.198], [0.052, 10.328, 1.13], [9.825, 1.366, 8.327], [5.173, 2.995, 6.93], [4.056, 11.074, 1.272], [2.376, 2.196, 8.695], [11.303, 5.499, 0.19], [5.245, 7.33, 10.884], [1.524, 3.36, 10.958], [5.1, 0.702, 8.316], [3.847, 2.795, 1.882], [2.813, 1.503, 3.934], [4.645, 5.464, 6.242], [9.279, 7.701, 4.543], [9.256, 5.492, 5.733], [5.379, 1.295, 3.387], [2.815, 6.222, 10.833], [10.659, 0.76, 10.682], [7.804, 4.657, 10.803], [2.276, 4.81, 8.83], [3.007, 7.859, 4.63]], "Si": [[9.864, 2.379, 2.316], [0.527, 9.235, 2.26], [10.843, 6.433, 1.52], [5.963, 2.016, 7.935], [2.329, 0.786, 5.365], [2.953, 6.264, 9.201], [4.694, 3.519, 0.633], [9.414, 9.28, 4.162], [6.26, 8.559, 10.702], [7.799, 9.761, 1.474], [7.218, 3.21, 10.581], [10.006, 6.942, 5.799], [9.826, 1.916, 9.872], [4.152, 2.333, 3.44], [2.556, 3.45, 9.675], [3.974, 10.509, 11.036], [0.024, 3.915, 11.232], [5.292, 6.571, 7.287], [11.16, 2.425, 4.979], [10.076, 11.166, 0.598], [5.256, 4.074, 5.723]]}}, "run_times": ["melt and quench on the learned potential PET-MAD-S 1.6 (with VASP's single points, to correct its pressure), 6 runs (98 to 100 atoms): 7,401 to 8,889 s each on 4 vCPUs (AMD EPYC).", "r²SCAN+rVV10 relaxation in VASP, 6 runs (98 to 100 atoms): 765 to 2,996 s each on 16 vCPUs (AMD EPYC, Intel Xeon).", "r²SCAN response to a field in VASP, 4 runs (98 to 100 atoms): 780 to 1,973 s each on 16 vCPUs (AMD EPYC, Intel Xeon).", "r²SCAN response to a field in VASP (again, by damped steps, as the Born charges had missed their sum rule), 2 runs (98 to 100 atoms): 2,813 to 3,191 s each on 16 vCPUs (AMD EPYC).", "r²SCAN+rVV10 force constants in VASP, 4 runs (98 to 100 atoms): 912 to 1,842 s each on 16 vCPUs (AMD EPYC).", "r²SCAN+rVV10 elastic constants in VASP, 6 runs (98 to 100 atoms): 1,595 to 3,808 s each on 16 vCPUs (AMD EPYC, Intel Xeon).", "HSE06 levels in VASP, 4 runs (98 to 100 atoms): 205 to 401 s each on 16 vCPUs (AMD EPYC, Intel Xeon).", "r²SCAN optical spectrum in VASP, 4 runs (98 to 100 atoms): 918 to 1,090 s each on 16 vCPUs (AMD EPYC)."]}